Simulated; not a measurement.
{"conductor": "CoSi2 (fluorite)", "boundary": "Σ3 (112)[1-10] symmetric tilt boundary", "disorientation_deg": 60.0, "guest": "H as an interstitial", "series": ["The resistance that guests add to the Σ3 (112)[1-10] symmetric tilt boundary of CoSi2 (fluorite)", "The resistance that H adds to conductors' grain boundaries"], "method": "Landauer transmission at zero bias between two semi-infinite perfect crystals, from plane-wave PAW DFT in our DFT code, in r²SCAN, PBEsol and LAK (the meta-GGA of Lebeda, Aschebrock and Kümmel), all on one structure. The junction's potential comes from a slab of 136 atoms, with about 15 Å or more of each crystal, k-points that span 38 Å or more, a Gaussian smearing of 0.1 eV and no search for lower electronic states. Each crystal's potential comes from a bulk run of its own. The plane waves fade out smoothly around 510 eV in r²SCAN, 480 eV in PBEsol and 570 eV in LAK. The conductance per area, G, is averaged over the electrons' energies at 300 K, with the atoms at rest, and is summed over 742 inequivalent k-points in r²SCAN, which the program refined. With G₁ and G₂ the perfect crystals' ballistic conductances, the specific resistance is 1/G − (1/G₁ + 1/G₂)/2, a formula that takes the arriving electrons' directions to be randomised. 1 fΩ m² is 10⁻¹⁵ Ω m². Those sizes and methods are of the cell with 2.89 guests per nm². The clean boundary has the same cutoffs, in its own repeat.", "structure_found_by": "The clean boundary is flat, ordered and at 0 K. 869 trials on interatomic potentials, ranked by the learned potential PET-MAD, proposed its forms, at the crystal's own composition. r²SCAN relaxed the best in a periodic bicrystal, whose boundaries are about 12 Å apart, and this is the lowest that ended soundly, or the simplest that ties with it. It was then set between two perfect crystals at r²SCAN's lattice, which were held at the offset of that bicrystal's grains, and r²SCAN relaxed the 19 Å between them again, in a slab with about 7 Å or more of each. At 0.96 guests per nm², a learned potential proposed the guest's sites, r²SCAN relaxed 7 of them, and the lowest sound one was taken. Each denser cell starts from that site in a smaller repeat, with no new search, so it needn't be the lowest form at its coverage, and whether it would form wasn't calculated. Every cell was relaxed as a bicrystal with guests at one of its two boundaries, whose grains could part and slide, and then between perfect crystals as the clean one was. The guests are an ordered array, and not a random one. The dilute guest had no moment over 0.1 μB, so no cell has spin.", "tests": "On 15 ordered grain boundaries in 11 conductors, 25 Å of each crystal in the slab changed the resistance by at most 0.5%. Relaxing a region about 10 Å thicker around each of those boundaries changed its resistance by at most 2%. As a second code, SIESTA with TBtrans repeated 200 of our smaller ordered boundaries in PBEsol, on the same structures and by the same formula. Of those, 95 had a guest, and 183 were drawn at random. It gave no result on 2 more. Our DFT code's whole resistance differed from SIESTA's by a median 1.3%, and by at most 20%. In seven null tests, in which the guest was the host's own atom in a shaken supercell, the resistance came within 1.5% of the clean boundary's, and our margin for a real change is twice that. Without the refined run, what the guests add in the main method moved by a median 0.2% of the clean boundary's resistance, and by at most 3%, in 51 cells of 19 cases. A null test at copper's coherent twin was then 3.6% off, so without that run the margin is 7% at a boundary that reflects under a tenth.", "lab_check": "We found no usable measurement of what a known amount of an impurity adds to a boundary's resistance. On elemental metals' clean boundaries this method missed its lab check, as in earlier studies, since real polycrystals resisted up to several times as much.", "the_dilute_site": {"about": "In r²SCAN, PBEsol and RPBE, on r²SCAN's structures, scaled to each method's lattice, at a fixed length and at 0 K. A negative energy favours the boundary over the guest's lowest such site in the bulk. In 20 tests, twice the area moved such an energy by about 0.04 eV on average (3 to 6% of the mean size), and by 0.2 eV at most. The lab check above isn't of these energies.", "sort": "an added atom", "distance_from_the_boundary's_plane_A": 0.17, "segregation_energy_eV": {"r²SCAN": -0.46, "PBEsol": -0.44, "RPBE": -0.43}}, "by_coverage": [{"guests_per_nm2": 0.96, "guests'_spacing_along_their_rows_and_between_those_A": [9.2, 11.3], "doubts": ["Some of these results are doubtful; see the notes after them."], "results": {"r²SCAN": {"specific_resistance_fOhm_m2": 1.61, "conductance_per_fOhm_m2": 0.3522, "perfect_crystal's_ballistic_conductance_per_fOhm_m2": 0.811, "percent_of_channels_reflected": 56.6, "program's_estimate_of_the_k_sum's_error_in_the_conductance_percent": 0.7}, "PBEsol": {"specific_resistance_fOhm_m2": 1.51, "conductance_per_fOhm_m2": 0.3661, "perfect_crystal's_ballistic_conductance_per_fOhm_m2": 0.817, "percent_of_channels_reflected": 55.2, "program's_estimate_of_the_k_sum's_error_in_the_conductance_percent": 0.6}, "LAK": {"specific_resistance_fOhm_m2": 1.69, "conductance_per_fOhm_m2": 0.3411, "perfect_crystal's_ballistic_conductance_per_fOhm_m2": 0.805, "percent_of_channels_reflected": 57.6, "program's_estimate_of_the_k_sum's_error_in_the_conductance_percent": 0.5}}, "clean_boundary's_specific_resistance_fOhm_m2": {"r²SCAN": 1.71, "PBEsol": 1.6, "LAK": 1.8}, "added_resistance_fOhm_m2": {"r²SCAN": -0.1, "PBEsol": -0.1, "LAK": -0.11}, "added_as_percent_of_the_clean": {"r²SCAN": -6, "PBEsol": -6, "LAK": -6}, "agreement": "All 3 methods with a value have it lower the resistance, by 6%.", "in_r²SCAN": {"guest's_neighbours_within_1.25_times_its_shortest_bonds_A": {"Co": [1.52], "Si": [1.79]}, "widening_over_the_clean_boundary_A": 0.02, "grains'_slide_from_the_start_A": 0.03, "largest_change_in_a_distance_under_3.5_A_from_the_start_A": 0.04, "guest's_Bader_charge_e": -0.37}, "notes_on_the_results": {"doubts": ["In r²SCAN and PBEsol and LAK this cell or the clean one lacks the second, refined self-consistent run, so their difference is less sure."]}}, {"guests_per_nm2": 2.89, "guests'_spacing_along_their_rows_and_between_those_A": [3.8, 9.2], "doubts": ["Some of these results are doubtful; see the notes after them."], "results": {"r²SCAN": {"specific_resistance_fOhm_m2": 1.09, "conductance_per_fOhm_m2": 0.4315, "perfect_crystal's_ballistic_conductance_per_fOhm_m2": 0.812, "percent_of_channels_reflected": 46.8, "program's_estimate_of_the_k_sum's_error_in_the_conductance_percent": 0.6}, "PBEsol": {"specific_resistance_fOhm_m2": 1.05, "conductance_per_fOhm_m2": 0.441, "perfect_crystal's_ballistic_conductance_per_fOhm_m2": 0.818, "percent_of_channels_reflected": 46.1, "program's_estimate_of_the_k_sum's_error_in_the_conductance_percent": 0.6}, "LAK": {"specific_resistance_fOhm_m2": 1.12, "conductance_per_fOhm_m2": 0.4234, "perfect_crystal's_ballistic_conductance_per_fOhm_m2": 0.807, "percent_of_channels_reflected": 47.5, "program's_estimate_of_the_k_sum's_error_in_the_conductance_percent": 0.7}}, "clean_boundary's_specific_resistance_fOhm_m2": {"r²SCAN": 1.71, "PBEsol": 1.6, "LAK": 1.8}, "added_resistance_fOhm_m2": {"r²SCAN": -0.62, "PBEsol": -0.56, "LAK": -0.68}, "added_as_percent_of_the_clean": {"r²SCAN": -36, "PBEsol": -35, "LAK": -38}, "agreement": "All 3 methods with a value have it lower the resistance, by 35% to 38%.", "in_r²SCAN": {"guest's_neighbours_within_1.25_times_its_shortest_bonds_A": {"Co": [1.53], "Si": [1.73]}, "widening_over_the_clean_boundary_A": 0.06, "grains'_slide_from_the_start_A": 0.68, "largest_change_in_a_distance_under_3.5_A_from_the_start_A": 0.62, "guest's_Bader_charge_e": -0.43}, "notes_on_the_results": {"doubts": ["From its start at the searched site the grains slid by 0.7 Å, and neighbours' distances changed by up to 0.6 Å. So the boundary has changed its form, and the added resistance includes that.", "In r²SCAN and PBEsol and LAK this cell or the clean one lacks the second, refined self-consistent run, so their difference is less sure."]}}], "the_boundary": {"about": "In r²SCAN, for the clean boundary in the periodic bicrystal. A bond joins unlike atoms within 2.88 Å. An atom is disturbed if its neighbours lie, as a root mean square, over a tenth of the shortest bond from their places in either grain.", "lattice_constants_A": [5.316, 5.316, 5.316], "energy_J_m2": 0.712, "excess_volume_A3_per_A2": 0.14, "repeat's_area_A2": 34.6, "the_boundary's_plane_is": "no mirror or glide plane", "disturbed_atoms_per_nm2": 43.3, "net_bonds_missing_per_nm2": 2.9, "shortest_distances_A": {"bicrystal": {"Co–Co": 2.41, "Co–Si": 2.22, "Si–Si": 2.42}, "bulk": {"Co–Co": 3.76, "Co–Si": 2.3, "Si–Si": 2.66}}}, "structure_at_2.89_guests_per_nm2": {"guest's_place_among_the_atoms_between_counted_from_0": 27, "repeat_in_the_plane_A": [[3.7587, 0.0, 0.0], [0.0, 9.2068, 0.0]], "lower_crystal": {"fills_the_heights_below_A": 2.683, "vectors_A": [[-3.7587, 0.0, 0.0], [0.0, -9.2068, 0.0], [1.8793, -3.0689, 1.085]], "atoms_A": [["Co", 2.815, -1.177, -0.029], ["Si", 2.815, -0.41, 2.141], ["Si", 2.815, 1.124, 6.481]]}, "atoms_between_A": [["Si", 0.936, 1.119, 3.217], ["Si", 0.937, 5.723, 3.231], ["Co", 0.935, 8.025, 3.229], ["Si", 2.814, 7.254, 4.314], ["Si", 2.817, 2.646, 4.312], ["Co", 2.817, 4.949, 4.307], ["Si", 0.937, 4.174, 5.378], ["Si", 0.931, 8.773, 5.408], ["Co", 0.938, 1.87, 5.393], ["Si", 2.818, 1.104, 6.47], ["Si", 2.819, 5.713, 6.472], ["Co", 2.808, 8.01, 6.499], ["Si", 0.947, 2.636, 7.562], ["Co", 0.941, 4.939, 7.545], ["Si", 0.928, 7.247, 7.602], ["Si", 2.822, 4.177, 8.63], ["Co", 2.827, 1.847, 8.647], ["Si", 2.795, 8.756, 8.665], ["Si", 0.957, 5.676, 9.709], ["Si", 0.944, 1.112, 9.729], ["Co", 0.897, 8.024, 9.826], ["Si", 2.94, 2.639, 10.738], ["Co", 2.844, 4.936, 10.769], ["Si", 2.785, 7.216, 10.765], ["Si", 0.99, 8.677, 12.004], ["Co", 1.148, 1.82, 12.004], ["Si", 0.956, 4.186, 12.005], ["H", 2.199, 0.711, 12.003], ["Si", 2.784, 7.203, 13.235], ["Co", 2.844, 4.925, 13.245], ["Si", 2.941, 2.629, 13.271], ["Co", 0.897, 8.012, 14.177], ["Si", 0.943, 1.1, 14.276], ["Si", 0.957, 5.664, 14.302], ["Si", 2.795, 8.742, 15.339], ["Co", 2.826, 1.832, 15.361], ["Si", 2.822, 4.163, 15.381], ["Si", 0.928, 7.234, 16.404], ["Co", 0.94, 4.925, 16.465], ["Si", 0.947, 2.622, 16.446], ["Co", 2.807, 7.996, 17.506], ["Si", 2.818, 5.7, 17.536], ["Si", 2.817, 1.09, 17.538], ["Si", 0.93, 8.758, 18.598], ["Si", 0.937, 4.158, 18.631], ["Co", 0.937, 1.855, 18.614], ["Si", 2.816, 2.631, 19.695], ["Si", 2.814, 7.239, 19.692], ["Co", 2.817, 4.934, 19.7], ["Si", 0.936, 5.707, 20.776], ["Si", 0.935, 1.103, 20.79], ["Co", 0.935, 8.009, 20.778]], "upper_crystal": {"fills_the_heights_above_A": 21.324, "vectors_A": [[3.7587, 0.0, 0.0], [0.0, 9.2068, 0.0], [-1.8793, 3.0689, 1.085]], "atoms_A": [["Co", 0.935, 11.082, 12.101], ["Si", 0.935, 10.314, 14.271], ["Si", 0.935, 8.78, 18.611]]}}, "run_times": ["r²SCAN relaxation between two leads, in our DFT code (87 atoms): 24 s on one H200.", "r²SCAN relaxation of a bicrystal and its third vector, in our DFT code, 2 runs (198 to 199 atoms): 11 to 19 s each on one H100.", "r²SCAN relaxation between two leads, in our DFT code, 2 runs (88 to 262 atoms): 69 to 396 s each on 32 vCPUs (AMD EPYC).", "r²SCAN transmission in our DFT code, 3 runs (135 to 406 atoms): 70 to 398 s each on one H100.", "PBEsol transmission in our DFT code, 3 runs (135 to 406 atoms): 61 to 431 s each on one H100.", "LAK transmission in our DFT code, 3 runs (135 to 406 atoms): 63 to 501 s each on one H100.", "r²SCAN relaxation of a bicrystal and its third vector, in our DFT code, 2 runs (66 to 67 atoms): 37 to 145 s each on 16 vCPUs (AMD EPYC)."]}